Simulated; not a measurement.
{"formula": "CaCo2Ge2", "space_group": "P4/nmm", "property": "Bader charges", "method": {"name": "r²SCAN, with Bader's analysis of the density", "program": "our DFT code", "known_error": "In our tests on over 100 crystals, our DFT code's and VASP's mean charges of an element differed by 0.01 e in the median, and by about 0.3 e at most, in perchlorates, where our DFT code's match a calculation with all the electrons."}, "notes": ["Sites are numbered by element in the order of the structure's list, and are given only where an element's atoms differ by 0.05 e or more.", "A Bader charge is not an oxidation state: in a salt it's usually smaller, and in an alloy it also counts how the atoms share the space.", "Our own script averages the atoms' charges, and gives any maximum of the density on a bond between two like atoms of a non-metal or metalloid to those atoms.", "Electrons between the atoms, as in an electride, count as an atom's unless the density has a maximum there.", "The remaining notes are on the crystal's structure and ground state.", "r²SCAN puts the magnetic metals Cr, Fe and Co too low in energy beside many of their compounds, so one that has been made can seem unstable, most of all where that element is among its competing phases.", "r²SCAN can give a metal moments that are too large, or that the real one lacks, and can choose the wrong order."], "caution": "The crystal's structure or ground state is in some doubt; see the notes after the results.", "structure": {"origin_choice": 2, "cell": {"a": 4.072, "c": 9.679}, "sites": [["Ca", "2c", 0.25, 0.25, 0.2494], ["Co", "2a", 0.75, 0.25, 0], ["Co", "2c", 0.25, 0.25, 0.6252], ["Ge", "2b", 0.75, 0.25, 0.5], ["Ge", "2c", 0.25, 0.25, 0.8716]], "relaxed_in": "r²SCAN", "starting_structure": "a calculated one from the Alexandria database"}, "values": {"mean_charges_e": {"Ca": 1.39, "Co": -0.32, "Ge": -0.38}, "charges_of_unlike_sites_e": {"Co1": -0.16, "Co2": -0.47, "Ge1": -0.19, "Ge2": -0.57}, "mean_basin_volumes_Å3": {"Ca": 12.8, "Co": 15.0, "Ge": 18.7}}, "ground_state": {"method": "r²SCAN", "program": "our DFT code", "energy_above_hull_meV_per_atom": 100, "magnetic_order": "antiferromagnetic"}, "notes_on_the_results": {"notes": ["The remaining notes are on the crystal's structure and ground state.", "The crystal lies 100 meV per atom above another structure of this formula, one from the Materials Project in space group I4/mmm.", "In its magnetic order, a distortion strains the crystal by up to 0.2%, which is averaged out in the structure that is given."]}, "run_times": {"this_property": ["Our DFT code, r²SCAN single point with Bader charges, 2 runs (20 atoms, 288 k-points, spin-polarised): 1.9 to 4.6 min each on 16 vCPUs (Intel Xeon)."]}}